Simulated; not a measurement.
{"formula": "Cu6NbVTe8", "space_group": "P-42m", "property": "point defect", "of": {"defect": "V vacancy"}, "method": {"name": "r²SCAN+rVV10 supercell at one k-point, searched from several starting structures in PBEsol, corrected for its size, and set against HSE06's band edges", "program": "VASP 6.6.1, with our DFT code for the band edges and the permittivity, and pydefect 0.10.1 for the correction"}, "notes": ["Charges from +3 to −5 were calculated, in a supercell of 64 atoms whose images lie 11.8 Å apart. There, at one mean-value k-point, away from Γ, VASP relaxed 53 defect structures with PBEsol, and then, with r²SCAN+rVV10, the best at each charge that the defect held. A relaxation stops, often at its first step in the second functional, once it is predicted to gain under 4 meV more in the first or 8 meV in the second, and that gain is counted. One that runs out of steps may have up to 50 meV left. The size correction (after Kumagai and Oba) uses a static permittivity of 10.5 to 10.6 by axis.", "At a charge of −3 or above, the vacancy's holes can bond the anions around it in many ways. So further starting structures brought those anions together, or moved one towards the empty site. The most promising new structures, if any, were also relaxed in r²SCAN+rVV10, and count where it finds them clearly lower. A still lower one isn't ruled out.", "Each charge's spin was chosen at a k-point that splits degenerate levels, and in PBEsol unless another came close there, so a higher one may be the true one.", "The remaining notes are on the crystal's structure and ground state.", "r²SCAN+rVV10 puts Cu's and Ag's filled d levels too high, so such a compound's gap is typically 0.6 to 1.1 eV too narrow, and can close."], "caution": "Some of these results are doubtful; see the notes after them.", "structure": {"cell": {"a": 5.877, "c": 11.739}, "sites": [["Cu", "2e", 0.5, 0, 0], ["Cu", "2f", 0.5, 0, 0.5], ["Cu", "2g", 0, 0, 0.2506], ["Nb", "1a", 0, 0, 0], ["V", "1c", 0, 0, 0.5], ["Te", "4n", 0.252, 0.252, 0.3745], ["Te", "4n", 0.2606, 0.2606, 0.8691]], "relaxed_in": "r²SCAN+rVV10", "starting_structure": "a guess, made by putting other elements into another crystal's structure, and relaxing or resizing it with learned potentials"}, "values": {"host_band_gap_eV": 1.35, "stable_charges": [0, -1, -2], "further_charges_may_be_stable": true, "transition_levels": [{"charges": "0/-1", "above_valence_band_eV": 0.67, "below_conduction_band_eV": 0.68}, {"charges": "-1/-2", "above_valence_band_eV": 1.0, "below_conduction_band_eV": 0.35}], "formation_energy_with_fermi_level_at_valence_band_top_eV": {"0": 1.63, "-1": 2.3, "-2": 3.3}, "formation_energy_with_fermi_level_in_mid_gap_eV": 1.63, "growth_for_these_energies": {"favours_the_defect": "most", "chemical_potentials_from_elements_at_0_K_eV": {"V": -1.8}, "in_equilibrium_with": ["elemental Te", "solid Cu₃NbTe₄ from the Materials Project", "solid CuTe from the Materials Project"]}, "opposite_growth": {"chemical_potentials_from_elements_at_0_K_eV": {"V": -1.06}, "in_equilibrium_with": ["elemental Cu", "solid Cu₃NbTe₄ from the Materials Project", "solid VTe₂ (structure by analogy)"], "adds_to_formation_energy_eV": 0.74}, "unpaired_electrons": {"0": 1, "-1": 2, "-2": 3}, "capture_of_a_carrier": {"charge_before": 0, "captures": "electron", "zero_phonon_line_eV": 0.68, "relaxation_energy_eV": 0.05, "mean_phonon_energy_meV": null, "huang_rhys_factor": null, "classical_barrier_to_nonradiative_capture_eV": null, "emission_peak_if_radiative_eV": 0.63, "emission_width_at_300_K_eV": 0.11}}, "ground_state": {"method": "r²SCAN+rVV10", "program": "our DFT code", "energy_above_hull_meV_per_atom": 0, "magnetic_order": "none"}, "notes_on_the_results": {"notes": ["Aligned by the mean electrostatic potential, HSE06's valence-band top lies 0.33 eV below r²SCAN+rVV10's, and its conduction-band bottom 0.23 eV above r²SCAN+rVV10's, whose gap is 0.79 eV with the supercell's settings. These values leave out spin–orbit coupling, which narrows the ground state's gap by 0.08 eV. Unless it is said below, a deep level stays put while those edges move, so its depth changes by that edge's shift.", "At a charge of −2, with three unpaired electrons and 60% of the atoms' spin on one V and four Te, its 4 nearest Te (at first 2.56 Å away) move about 0.05 Å inwards, and its 6 nearest Cu (at first 2.94 Å away) move by under 0.05 Å on average. At a charge of −1, with two unpaired electrons and 57% of the atoms' spin on one V and three Te, its 4 nearest Te (at first 2.56 Å away) move about 0.1 Å inwards, and its 6 nearest Cu (at first 2.94 Å away) move by under 0.05 Å on average. At a charge of 0, with one unpaired electron and 34% of the atoms' spin on one Te, its 4 nearest Te (at first 2.56 Å away) move by up to 0.2 Å inwards, and its 6 nearest Cu (at first 2.94 Å away) move by under 0.05 Å on average. At a charge of +1, its 4 nearest Te (at first 2.56 Å away) move about 0.15 Å inwards, and its 6 nearest Cu (at first 2.94 Å away) move by under 0.05 Å on average.", "At a charge of 0 the defect can capture an electron from the conduction-band bottom, which frees 0.68 eV. The atoms then move, by 2.8 amu^½ Å in mass-weighted distance, and give 0.05 eV to phonons, so the emission peaks at 0.63 eV. They relax too little within the cell for the phonons' energy to be told from noise, but by a classical estimate the band is 0.11 eV wide at half its height at 300 K. As it came, that energy is 12 meV, for a Huang–Rhys factor of 3.7, which is only for information. The two states' parabolas cross 2.2 eV up, which is the classical barrier to capture without light. Any error in HSE06's gap passes into these energies. With so little relaxation the barrier can't be told from noise either. In our tests in GaN, this method's emission peaks were 0.15 to 0.9 eV too low.", "The energy at a charge of +1 turns on whether one of its orbitals shifts with a band edge from r²SCAN to HSE06, so neither that nor its levels are settled. Whether a charge more positive than 0 is stable isn't known, since that turns on an energy that this method can't give.", "These numbers aren't settled, and are only for information. With the Fermi level at the valence-band top, the formation energy came out at 2.66 eV at a charge of +3, 1.85 eV at +2, 1.33 eV at +1, 5.07 eV at −3, 7.39 eV at −4 and 9.22 eV at −5. Counted from the valence-band top, the runs put the level (+1/0) at 0.29 eV."], "on_the_method": {"known_error": "This sort of defect wasn't checked systematically, but donors' levels deeper than 0.1 eV were 0.4 eV from measured ones on average, and anion vacancies' 0.6 eV; formation energies were 0.5 eV off for Schottky and Frenkel pairs, nearly all in halides, and a like calculation of neutral oxygen vacancies was 0.8 eV off."}}, "run_times": {"this_property": ["Our DFT code, r²SCAN single point, 2 runs (16 atoms): 22 s (32 k-points) and 39 s (100 k-points) on 4 vCPUs (AMD EPYC).", "Our DFT code, r²SCAN single point with band energies (16 atoms, 64 k-points, bands at 59 k-points): 23 s on 16 vCPUs (AMD EPYC).", "Our DFT code, r²SCAN single point with band energies, 2 runs (16 atoms): 32 s (64 k-points, bands at 13 k-points) and 33 s (75 k-points, bands at 4 k-points) on 4 vCPUs (AMD EPYC).", "Our DFT code, HSE06 single point with band energies (16 atoms, 75 k-points, bands at 5 k-points): 3.9 min on 32 vCPUs (AMD EPYC).", "Our DFT code, r²SCAN DFPT Γ-point phonons, permittivity and Born charges with their ground state (16 atoms, 64 k-points, further k-points of its own for the field's response): 2.1 min on 16 vCPUs (AMD EPYC).", "pydefect, finite-size charge corrections, 71 runs: 2 to 4 s each on 4 vCPUs, summing to 3.2 min.", "Its runs, timed or not, include those on the perfect crystal, and any on an element, but not those behind its hull of competing phases."]}}